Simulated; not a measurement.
{"formula": "CdS", "space_group": "P6_3mc", "property": "surface energy and band edges", "of": {"face": "(2 1 -3 0)", "termination": "CdS, with CdS at 0.45 Å beneath it as cut"}, "method": {"name": "r²SCAN+rVV10 on a slab, with HSE06 for the band edges that are marked so", "program": "dft", "known_error": "In our tests on ten faces, ionisation energies were on average 0.4 eV off in HSE06 and 0.8 in r²SCAN, and up to 1.1 and 1.7 too low (MgO), and seven faces' affinities 0.3 and 0.4 eV off on average, and up to 0.9 and 1.2; the surface energy is untested."}, "notes": ["The cut breaks 8.1 Cd–S (2.53 Å) bonds per nm², for the two new faces together.", "The slab is bare and stoichiometric. A learned potential (PET-OMat) chose its cut and starting positions, from which r²SCAN+rVV10 relaxed it, with its middle held. A reconstruction may have been missed.", "The remaining notes are on the crystal's structure and ground state.", "The gap in r²SCAN+rVV10 is typically 20 to 30% too narrow, by our tests."], "values": {"surface_energy_J_per_m2": 0.55, "ionisation_energy_eV": 6.32, "electron_affinity_eV": 4.71, "ionisation_energy_hse06_eV": 6.68, "electron_affinity_hse06_eV": 4.45, "gap_at_face_eV": 1.61, "tensile_surface_stress_averaged_over_directions_N_per_m": 0.1, "outer_atoms_move_out_from_slab_middle_A": {"Cd": -0.54, "S": 0.14}}, "measured": ["The measured electron affinity is 4.8 ± 0.3 eV, by photoemission, on a single crystal cleaved in high vacuum (Kindig and Spicer, Physical Review, 1965).", "A measured value depends on the face, and on how clean and flat the surface was.", "Measured on CdS (P63mc): electron affinity 4.5 eV.", "Measured on CdS (P63mc): electron affinity 4.5 eV (approximate value).", "Measured on CdS (P63mc): electron affinity 4.8 eV (single crystal, photoemission).", "Measured on CdS (P63mc): ionisation energy 7.26 eV (photoemission)."], "structure": {"cell": {"a": 4.146, "c": 6.731}, "sites": [["Cd", "2b", "1/3", "2/3", 0], ["S", "2b", "1/3", "2/3", 0.3773]], "relaxed_in": "r²SCAN+rVV10", "starting_structure": "a measured one from the Crystallography Open Database", "slab": {"atoms": 48, "thickness_A": 16.3, "surface_cell": {"a": 6.73, "b": 10.97, "gamma": 90.0}}}, "ground_state": {"method": "r²SCAN+rVV10", "program": "dft", "energy_above_hull_meV_per_atom": 0, "magnetic_order": "none"}, "run_times": {"this_property": ["The learned potential PET-OMat, screening and relaxations of candidate slabs, 3 runs (at most 128 atoms): from 27 s (1 face) to 2.7 min (12 faces) on 16 vCPUs (AMD EPYC), summing to 3.8 min.", "r²SCAN+rVV10 relaxation in a fixed cell, 6 runs (cell with vacuum): from 22 s (16 atoms, 12 k-points, 3 steps) to 6.2 min (48 atoms, 6 k-points, 4 steps) on 16 vCPUs, summing to 16 min.", "r²SCAN+rVV10 single point, 9 runs: from 5 s (4 atoms, 105 k-points) to 3.0 min (32 atoms, 4 k-points, cell with vacuum) on 4 vCPUs, summing to 11 min.", "r²SCAN+rVV10 single point, 3 runs (cell with vacuum): from 54 s (32 atoms, 6 k-points) to 79 s (40 atoms, 9 k-points) on 16 vCPUs, summing to 3.5 min.", "r²SCAN+rVV10 single point with band energies, 3 runs (cell with vacuum): from 72 s (40 atoms, 9 k-points, bands at 16 k-points) to 5.0 min (48 atoms, 6 k-points, bands at 14 k-points) on 16 vCPUs, summing to 7.9 min.", "r²SCAN+rVV10 single point with band energies, 2 runs (4 atoms, bands at 1 k-point): 3 s (75 k-points) and 4 s (144 k-points) on 4 vCPUs (AMD EPYC).", "HSE06 single point, 4 runs: from 19 s (4 atoms, 144 k-points) to 16 min (32 atoms, 4 k-points, cell with vacuum) on 16 vCPUs, summing to 25 min.", "Together these used 16 vCPU-hours.", "These runs were for 3 cuts of its faces together."]}}